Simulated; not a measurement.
{"formula": "Ti2Zn5Ge", "space_group": "Pbam", "property": "relaxed structure and formation energy", "method": {"name": "r²SCAN", "program": "dft", "known_error": "On alloys and other crystals with few anions or none in our tests, it missed measured formation enthalpies by 0.05 eV per atom and volumes by 1.5% on average. Its competing phases and elements may have used any of our builds. Put on one zero, their energies agreed within 0.13 meV per atom in nine of ten, but about one magnetic run in fifty ended in another state."}, "notes": ["A learned potential took the relaxation's first steps, and DFT finished it. No distortion of lower symmetry was looked for, except any that an order of spins or orbitals brings, so the crystal may be unstable against one.", "The hull is built from a list of measured and predicted phases of these elements, in the same method. Most of those were relaxed by a learned potential and then loosely by DFT, which in a few left the potential's cell as it was.", "In our tests the cohesive energies of 22 transition metals missed by 0.4 eV per atom on average, and a compound carries its elements' errors in proportion.", "The states at the Fermi level are averaged over about 0.1 eV.", "A label such as Zn1 counts that element's sites, in the structure's order.", "The formation energy is relative to ω-Ti (lower in r²SCAN than its usual form), hcp Zn and diamond Ge.", "Our list of phases has no other structure of this formula, so none was compared."], "structure": {"cell": {"a": 5.533, "b": 11.059, "c": 3.815}, "sites": [["Ti", "4g", 0.2255, 0.3835, 0], ["Zn", "2b", 0, 0, 0.5], ["Zn", "4g", 0.2221, 0.135, 0], ["Zn", "4h", 0.0212, 0.7552, 0.5], ["Ge", "2d", 0, 0.5, 0.5]], "relaxed_in": "r²SCAN", "before_relaxation": {"source": "a calculated one from the Alexandria database", "space_group": "Pbam", "cell": {"a": 5.59, "b": 11.171, "c": 3.853}, "sites": [["Ti", "4g", 0.2239, 0.3839, 0], ["Zn", "2b", 0, 0, 0.5], ["Zn", "4g", 0.2212, 0.1345, 0], ["Zn", "4h", 0.0226, 0.755, 0.5], ["Ge", "2d", 0, 0.5, 0.5]]}}, "values": {"formation_energy_eV_per_atom": -0.33, "energy_above_hull_meV_per_atom": 0, "cohesive_energy_eV_per_atom": 2.91, "band_gap_eV": 0.0, "states_at_fermi_level_per_eV_per_atom": 0.38, "unenhanced_sommerfeld_coefficient_mJ_per_K2_per_mol_of_atoms": 0.91, "density_g_per_cm3": 7.05, "volume_Å3_per_atom": 14.59, "magnetic_order": "none", "dimensions_of_bonding": 3, "is_polar": false, "nearest_neighbours_Å": {"Ti–Ge": 2.62, "Zn–Zn": 2.63}, "neighbours": {"Ti": "2 Ge at 2.62 Å and 10 Zn at 2.75 to 2.80 Å [cuboctahedron]", "Zn1": "6 Zn (2 at 2.71 and 4 at 2.72 Å), 4 Ti at 2.76 Å and 2 Ge at 2.77 Å [cuboctahedron]", "Zn2": "6 Zn (2 at 2.63 and 4 at 2.72 Å), 4 Ti at 2.75 to 2.80 Å and 2 Ge at 2.87 Å [cuboctahedron]", "Zn3": "7 Zn at 2.63 to 2.77 Å, 4 Ti (2 at 2.76 and 2 at 2.80 Å) and 1 Ge at 2.82 Å [cuboctahedron]", "Ge": "4 Ti at 2.62 Å and 8 Zn (2 at 2.77, 2 at 2.82 and 4 at 2.87 Å) [cuboctahedron]"}, "shortest_distances_of_other_pairs_Å": {"Ti–Ti": 3.59, "Ge–Ge": 3.82}, "lowest_mixture_of_other_formulas": [{"formula": "Ti5Zn39", "space_group": "C2/m", "share_of_atoms": 0.705, "formation_energy_eV_per_atom": -0.119, "structure_is_by_analogy": true}, {"formula": "Ti5Ge4", "space_group": "Pnma", "share_of_atoms": 0.208, "formation_energy_eV_per_atom": -0.737, "structure_is_from": "the Materials Project"}, {"formula": "Ti5Ge3", "space_group": "P6_3/mcm", "share_of_atoms": 0.087, "formation_energy_eV_per_atom": -0.75, "structure_is_from": "the Materials Project"}], "energy_above_that_mixture_meV_per_atom": -28}, "notes_on_the_results": {"notes": ["The relaxed crystal is itself among the listed phases, one from Alexandria.", "No lower state came from starting with parallel or opposed spins."]}, "run_times": {"relaxation_and_ground_state": ["The learned potential PET-MAD, first guess at the structure, which DFT may not use (16 atoms): 12 s on 4 vCPUs (Intel Xeon).", "r²SCAN single point, 9 runs: from 20 s (16 atoms, 40 k-points, spin-polarised) to 61 s (16 atoms, 140 k-points, spin-polarised, light settings) on 4 vCPUs, summing to 6.2 min.", "r²SCAN single point, 3 runs (16 atoms): from 8 s (140 k-points, spin-polarised, light settings) to 19 s (420 k-points) on 16 vCPUs, summing to 37 s.", "r²SCAN relaxation (16 atoms, 180 k-points, 4 steps): 36 s on 4 vCPUs (Intel Xeon 6975P-C).", "r²SCAN single point with band energies (16 atoms, 180 k-points, bands at 195 k-points): 29 s on 16 vCPUs (AMD EPYC).", "Together these used 46 vCPU-minutes."]}}